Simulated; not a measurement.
{"formula": "KNaPdTe2", "space_group": "Cmc2_1", "property": "relaxed structure and formation energy", "method": {"name": "r²SCAN+rVV10", "program": "dft"}, "notes": ["A learned potential took the relaxation's first steps, and DFT finished it. No distortion of lower symmetry was looked for, except any that an order of spins or orbitals brings, so the crystal may be unstable against one.", "The values with spin–orbit coupling rest on a further run, with no atom moved. All the others leave it out.", "The hull is built from a list of measured and predicted phases of these elements, in the same method. Most of those were relaxed by a learned potential and then loosely by DFT, which in a few left the potential's cell as it was.", "In our tests the cohesive energies of 22 transition metals missed by 0.4 eV per atom on average, and a compound carries its elements' errors in proportion.", "A label such as Te1 counts that element's sites, in the structure's order.", "Our list of phases has no other structure of this formula, so none was compared.", "Without spin–orbit coupling, a narrow gap in r²SCAN+rVV10 of a compound of Sb, Te, Hg or Tl can be too wide as well as too narrow."], "structure": {"cell": {"a": 4.004, "b": 12.109, "c": 12.216}, "sites": [["K", "4a", 0, 0.172, 0], ["Na", "4a", 0, 0.4429, 0.2222], ["Pd", "4a", 0, 0.138, 0.3418], ["Te", "4a", 0, 0.2744, 0.7281], ["Te", "4a", 0, 0.4479, 0.956]], "relaxed_in": "r²SCAN+rVV10", "before_relaxation": {"source": "a calculated one, made by putting other elements into a structure from the Materials Project or the Crystallography Open Database and relaxing it with the learned potential PET-OMat", "space_group": "Cmc2_1", "cell": {"a": 4.042, "b": 12.329, "c": 12.516}, "sites": [["K", "4a", 0, 0.1734, 0], ["Na", "4a", 0, 0.4415, 0.2251], ["Pd", "4a", 0, 0.135, 0.3428], ["Te", "4a", 0, 0.2787, 0.731], ["Te", "4a", 0, 0.4476, 0.9566]]}}, "values": {"formation_energy_eV_per_atom": -0.85, "energy_above_hull_meV_per_atom": 24, "cohesive_energy_eV_per_atom": 3.15, "band_gap_eV": 0.9, "gap_is_direct": false, "least_direct_gap_eV": 1.36, "density_g_per_cm3": 4.75, "volume_Å3_per_atom": 29.62, "magnetic_order": "none", "formation_energy_with_spin_orbit_eV_per_atom": -0.843, "band_gap_with_spin_orbit_eV": 0.84, "least_direct_gap_with_spin_orbit_eV": 1.28, "dimensions_of_bonding": 3, "is_polar": true, "nearest_neighbours_Å": {"Pd–Te": 2.65, "Na–Te": 3.15, "K–Te": 3.38}, "neighbours": {"K": "6 Te at 3.38 to 3.54 Å [distorted KTe₆ trigonal prism]", "Na": "5 Te at 3.15 to 3.42 Å and 2 Pd at 3.42 Å", "Pd": "4 Te (2 at 2.65 and 2 at 2.66 Å) and 2 Na at 3.42 Å [PdTe₄ square, angles 82 to 98°]", "Te1": "2 Pd at 2.66 Å (98° apart), 3 Na (2 at 3.31 and 1 at 3.42 Å) and 3 K (2 at 3.49 and 1 at 3.54 Å)", "Te2": "2 Pd at 2.65 Å (98° apart), 2 Na at 3.15 and 3.25 Å and 3 K (1 at 3.38 and 2 at 3.42 Å)"}, "shortest_distances_of_other_pairs_Å": {"K–Pd": 3.61}, "lowest_mixture_of_other_formulas": [{"formula": "KNaTe", "space_group": "Pnma", "share_of_atoms": 0.6, "formation_energy_eV_per_atom": -1.207, "structure_is_from": "the Materials Project"}, {"formula": "Pd3Te2", "space_group": "R32", "share_of_atoms": 0.25, "formation_energy_eV_per_atom": -0.389, "structure_is_from": "OQMD"}, {"formula": "PdTe2", "space_group": "P-3m1", "share_of_atoms": 0.15, "formation_energy_eV_per_atom": -0.349, "structure_is_from": "the Materials Project"}], "energy_above_that_mixture_meV_per_atom": 24}, "notes_on_the_results": {"notes": ["Through its 5 Te, Na shares edges with 3 Pd, and corners with 8 Na (Na–Te–Na 75 to 156°) and 4 Pd. Through its 4 Te, Pd shares edges with 3 Na and 2 Pd, and corners with 4 Na. That count leaves out K.", "The formation energy is relative to bcc K, bcc Na, fcc Pd (ferromagnetic in r²SCAN+rVV10, unlike the real metal; the moments lower that metal by about 10 meV per Pd atom) and trigonal Te.", "No moments survive from a start with parallel spins.", "The band gap is indirect, from the zone-boundary point k = (0, 1, 0) to a point near k = (0.24, 0.47, 0). The least direct gap lies at a point near k = (0.21, 0.61, 0). Here k is in the reciprocal axes of the conventional cell."], "on_the_method": {"known_error": "On compounds with a large volume per atom in our tests, it missed measured formation enthalpies by 0.06 eV per atom and volumes by 1.7% on average. Its competing phases and elements may have used any of our builds. Put on one zero, their energies agreed within 0.13 meV per atom in nine of ten, but about one magnetic run in fifty ended in another state."}}, "run_times": {"relaxation_and_ground_state": ["The learned potential PET-MAD, first guess at the structure, which DFT may not use (10 atoms): 12 s on 4 vCPUs (Intel Xeon).", "r²SCAN+rVV10 single point, 3 runs (10 atoms): from 16 s (48 k-points) to 46 s (162 k-points) on 4 vCPUs (Intel Xeon), summing to 1.8 min.", "r²SCAN+rVV10 relaxation (10 atoms, 40 k-points, 5 steps): 39 s on 4 vCPUs (Intel Xeon).", "r²SCAN+rVV10 single point with band energies, 2 runs (10 atoms, 80 k-points): 9 s (bands at 48 k-points) and 10 s (bands at 119 k-points) on 16 vCPUs.", "r²SCAN+rVV10 single point with band energies (10 atoms, 80 k-points, bands at 10 k-points): 28 s on 4 vCPUs (Intel Xeon).", "r²SCAN+rVV10+SOC single point with band energies (10 atoms, 48 k-points, bands at 14 k-points): 24 s on 16 vCPUs (Intel Xeon).", "Together these used 24 vCPU-minutes."]}}